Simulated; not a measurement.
{"formula": "Zn2InGa5", "space_group": "Immm", "property": "relaxed structure and formation energy", "method": {"name": "r²SCAN", "program": "dft", "known_error": "On alloys and other crystals with few anions or none in our tests, it missed measured formation enthalpies by 0.05 eV per atom and volumes by 1.5% on average. Its competing phases and elements may have used any of our builds. Put on one zero, their energies agreed within 0.13 meV per atom in nine of ten, but about one magnetic run in fifty ended in another state."}, "notes": ["A learned potential took the relaxation's first steps, and DFT finished it. No distortion of lower symmetry was looked for, except any that an order of spins or orbitals brings, so the crystal may be unstable against one.", "The hull is built from a list of measured and predicted phases of these elements, in the same method. Most of those were relaxed by a learned potential and then loosely by DFT, which in a few left the potential's cell as it was.", "The states at the Fermi level are averaged over about 0.1 eV.", "A label such as Ga1 counts that element's sites, in the structure's order.", "The formation energy is relative to hcp Zn, tetragonal In and α-Ga.", "Our list of phases has no other structure of this formula, so none was compared."], "structure": {"cell": {"a": 3.94, "b": 7.558, "c": 9.947}, "sites": [["Zn", "4i", 0, 0, 0.2325], ["In", "2b", 0, 0.5, 0.5], ["Ga", "2c", 0.5, 0.5, 0], ["Ga", "8l", 0, 0.3097, 0.1371]], "relaxed_in": "r²SCAN", "before_relaxation": {"source": "a calculated one from the Alexandria database", "space_group": "Immm", "cell": {"a": 4.035, "b": 7.745, "c": 9.995}, "sites": [["Zn", "4i", 0, 0, 0.2321], ["In", "2b", 0, 0.5, 0.5], ["Ga", "2c", 0.5, 0.5, 0], ["Ga", "8l", 0, 0.3084, 0.138]]}}, "values": {"formation_energy_eV_per_atom": 0.081, "energy_above_hull_meV_per_atom": 83, "cohesive_energy_eV_per_atom": 2.36, "band_gap_eV": 0.0, "states_at_fermi_level_per_eV_per_atom": 0.33, "unenhanced_sommerfeld_coefficient_mJ_per_K2_per_mol_of_atoms": 0.79, "density_g_per_cm3": 6.66, "volume_Å3_per_atom": 18.51, "magnetic_order": "none", "dimensions_of_bonding": 3, "is_polar": false, "nearest_neighbours_Å": {"Zn–Ga": 2.53, "Zn–In": 3.04}, "neighbours": {"Zn": "7 Ga (2 at 2.53, 1 at 2.66 and 4 at 2.76 Å) and 2 In at 3.04 Å", "In": "4 Zn at 3.04 Å and 8 Ga at 3.35 Å", "Ga1": "2 Zn at 2.66 Å and 8 Ga at 2.79 Å", "Ga2": "3 Zn (1 at 2.53 and 2 at 2.76 Å), 6 Ga at 2.73 to 3.12 Å and 2 In at 3.35 Å"}, "shortest_distances_of_other_pairs_Å": {"Zn–Zn": 3.94, "In–In": 3.94}, "lowest_mixture_of_other_formulas": [{"formula": "Ga", "share_of_atoms": 0.625}, {"formula": "ZnIn2", "space_group": "Fm-3m", "share_of_atoms": 0.188, "formation_energy_eV_per_atom": -0.011, "structure_is_from": "Alexandria"}, {"formula": "Zn", "share_of_atoms": 0.188}], "energy_above_that_mixture_meV_per_atom": 83}, "notes_on_the_results": {"notes": ["No moments survive from a start with parallel spins."]}, "run_times": {"relaxation_and_ground_state": ["The learned potential PET-MAD, first guess at the structure, which DFT may not use (8 atoms): 11 s on 4 vCPUs (AMD EPYC).", "r²SCAN single point, 3 runs (8 atoms): from 9 s (288 k-points, light settings) to 14 s (288 k-points, spin-polarised, light settings) on 4 vCPUs (AMD EPYC), summing to 34 s.", "r²SCAN relaxation, 2 runs (8 atoms): 12 s (288 k-points, 8 steps) and 25 s (576 k-points, 15 steps) on 16 vCPUs (AMD EPYC).", "r²SCAN single point with band energies (8 atoms, 288 k-points, bands at 286 k-points): 11 s on 16 vCPUs (AMD EPYC).", "Together these used 16 vCPU-minutes."]}}